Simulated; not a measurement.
{"formula": "PdAuAl", "space_group": "P-62m", "property": "relaxed structure and formation energy", "method": {"name": "r²SCAN", "program": "our DFT code", "known_error": "On alloys and other crystals with few anions or none in our tests, it missed measured formation enthalpies by 0.05 eV per atom and volumes by 1.5% on average. Its competing phases and elements may have used any of our builds. Put on one zero, their energies agreed within 0.13 meV per atom in nine of ten, but about one magnetic run in fifty ended in another state."}, "notes": ["A learned potential took the relaxation's first steps, and DFT finished it. No distortion of lower symmetry was looked for, except any that an order of spins or orbitals brings, so the crystal may be unstable against one.", "The values with spin–orbit coupling rest on a further run, with no atom moved. All the others leave it out.", "The hull is built from a list of measured and predicted phases of these elements, in the same method. Most of those were relaxed by a learned potential and then loosely by DFT, which in a few left the potential's cell as it was.", "In our tests the cohesive energies of 22 transition metals missed by 0.4 eV per atom on average, and a compound carries its elements' errors in proportion.", "The states at the Fermi level are averaged over about 0.1 eV.", "A label such as Al1 counts that element's sites, in the structure's order.", "The formation energy is relative to fcc Pd (ferromagnetic in r²SCAN, unlike the real metal; the moments lower that metal by about 10 meV per Pd atom), fcc Au and fcc Al."], "values": {"formation_energy_eV_per_atom": -0.623, "energy_above_hull_meV_per_atom": 0, "cohesive_energy_eV_per_atom": 4.33, "band_gap_eV": 0.0, "states_at_fermi_level_per_eV_per_atom": 0.18, "unenhanced_sommerfeld_coefficient_mJ_per_K2_per_mol_of_atoms": 0.42, "density_g_per_cm3": 11.87, "volume_Å3_per_atom": 15.41, "magnetic_order": "none", "formation_energy_with_spin_orbit_eV_per_atom": -0.63, "band_gap_with_spin_orbit_eV": 0.0, "states_at_fermi_level_with_spin_orbit_per_eV_per_atom": 0.18, "dimensions_of_bonding": 3, "is_polar": false, "nearest_neighbours_Å": {"Pd–Al": 2.55, "Au–Al": 2.67}, "neighbours": {"Pd": "4 Al at 2.55 Å, 6 Au (2 at 2.88 and 4 at 2.90 Å) and 2 Pd at 3.25 Å", "Au": "5 Al (1 at 2.67 and 4 at 2.73 Å), 6 Pd (2 at 2.88 and 4 at 2.90 Å) and 2 Au at 3.25 Å", "Al1": "6 Pd at 2.55 Å and 3 Au at 2.67 Å", "Al2": "3 Pd at 2.55 Å, 6 Au at 2.73 Å and 2 Al at 3.25 Å"}, "lowest_mixture_of_other_formulas": [{"formula": "PdAl", "space_group": "P2_13", "share_of_atoms": 0.667, "formation_energy_eV_per_atom": -0.926, "structure_is_from": "the Materials Project"}, {"formula": "Au", "share_of_atoms": 0.333}], "energy_above_that_mixture_meV_per_atom": -5}, "structure": {"cell": {"a": 7.018, "c": 3.252}, "sites": [["Pd", "3f", 0.2796, 0, 0], ["Au", "3g", 0.6189, 0, 0.5], ["Al", "1b", 0, 0, 0.5], ["Al", "2c", "1/3", "2/3", 0]], "relaxed_in": "r²SCAN", "before_relaxation": {"source": "a guess, made by putting other elements into another crystal's structure, and relaxing or resizing it with learned potentials", "space_group": "P-62m", "cell": {"a": 6.935, "c": 3.352}, "sites": [["Pd", "3f", 0.2731, 0, 0], ["Au", "3g", 0.6129, 0, 0.5], ["Al", "1b", 0, 0, 0.5], ["Al", "2c", "1/3", "2/3", 0]]}}, "notes_on_the_results": {"notes": ["An estimate puts this formula's other structure higher. It rests on a stored DFT result in VASP's r²SCAN, shifted by a fit to the scale of our DFT code's r²SCAN. Only the shift depends on a structure that a learned potential relaxed. The nearest is in space group Cmcm, and is estimated to lie about 40 meV per atom higher.", "The relaxed crystal is itself among the listed phases, one built by analogy with a form of PdAuGa.", "No lower state came from starting with parallel spins."]}, "run_times": {"relaxation_and_ground_state": ["The learned potential PET-MAD, first guess at the structure, which DFT may not use (9 atoms): 17 s on 4 vCPUs (AMD EPYC).", "Our DFT code, r²SCAN single point, 5 runs (9 atoms): from 11 s (112 k-points, spin-polarised) to 19 s (735 k-points) on 4 vCPUs (AMD EPYC), summing to 70 s.", "Our DFT code, r²SCAN relaxation (9 atoms, 297 k-points, 10 steps): 29 s on 4 vCPUs (AMD EPYC).", "Our DFT code, r²SCAN single point with band energies (9 atoms, 432 k-points, bands at 162 k-points): 12 s on 16 vCPUs (AMD EPYC).", "Our DFT code, r²SCAN single point with density of states (9 atoms, 144 k-points, 1,152-point k-mesh for the density of states): 18 s on 4 vCPUs (AMD EPYC).", "Our DFT code, r²SCAN+SOC single point with density of states (9 atoms, 144 k-points, 1,152-point k-mesh for the density of states): 21 s on 16 vCPUs (AMD EPYC).", "Together these used 18 vCPU-minutes."]}}